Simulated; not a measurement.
{"formula": "KCo2SbCl8", "space_group": "R-3", "property": "Mössbauer parameters", "of": {"nucleus": "121Sb"}, "method": {"name": "r²SCAN+rVV10", "program": "dft", "known_error": "In our tests its isomer shifts missed 16 measured ones by 0.5 mm/s on average, and its quadrupole couplings missed 83 measured ones of various elements, three of them Sb's, by 10% in the median."}, "notes": ["The parameters are for atoms at rest. Velocities are for the γ ray of 37.13 keV. They are calculated without the U, on the structure and in the magnetic order that r²SCAN+U+rVV10 gave. The coupling is eQVzz, for the ground level's tabulated quadrupole moment Q of −543 mb (Stone, IAEA, INDC(NDS)-0833, 2021).", "The hyperfine field rests on the calculated magnetic order, leaves out its orbital and dipolar parts, and isn't given as a value. At Sb in Pd₂MnSb it was 15% too large (Phys. Rev. C 13, OSTI 7362589).", "The isomer shift is against InSb, from the density at the nucleus by a straight line that is fitted to the measured shifts of 16 sites. In our tests that line put InSb itself at +0.47 mm/s, and not at zero. How well it ranks similar crystals hasn't been tested.", "Spin–orbit coupling is left out, which can move the gradients at and beside Sb. In our tests it moved some heavy elements' by next to nothing, and Bi's in Bi₂Se₃ by over half.", "The gradients are those of the magnetic state, whose order, uneven filling of the orbitals or slight distortion can give a site a gradient or an asymmetry that the structure's symmetry forbids.", "The remaining notes are on the crystal's structure and ground state.", "In our tests on five chlorides and bromides, the gap in r²SCAN with a U was up to 1.5 eV too narrow.", "r²SCAN+U+rVV10 can choose the wrong magnetic order, or give one to a crystal that really has none."], "caution": "The crystal's structure or ground state is in some doubt; see the notes after the results.", "structure": {"cell": {"a": 6.327, "c": 26.987}, "sites": [["K", "3a", 0, 0, 0], ["Co", "6c", 0, 0, 0.2513], ["Sb", "3b", 0, 0, 0.5], ["Cl", "6c", 0, 0, 0.3327], ["Cl", "18f", 0.0003, 0.3142, 0.8903]], "relaxed_in": "r²SCAN+U+rVV10 (U = 2.3 eV on Co)", "starting_structure": "a calculated one from the Alexandria database"}, "values": {"sites": {"Sb": {"isomer_shift_mm_per_s": -10.59, "quadrupole_coupling_mm_per_s": 0.29, "Vzz_1e21_V_per_m2": -0.66, "asymmetry": 0, "Vzz_axis": "along c", "contact_hyperfine_field_T": null}}}, "ground_state": {"method": "r²SCAN+U+rVV10", "program": "dft", "energy_above_hull_meV_per_atom": 91, "magnetic_order": "antiferromagnetic"}, "notes_on_the_results": {"notes": ["At Sb the calculation gives a contact hyperfine field of zero.", "By Löwdin's projections, Sb's valence shell holds 1.96 s and 1.90 p electrons, of which the p orbital along the axis of Vzz holds 0.64 electrons, and the two across it 0.63 each on average. These counts move charge from anions to cations, so they compare only between sites with like neighbours, and to about 0.03 electron. In our tests an imbalance of under 0.2 electron followed the gradient poorly. In a few test crystals an s electron was worth about −19 mm/s of shift, and a p electron +1.", "The remaining notes are on the crystal's structure and ground state.", "The electrons with a U may settle in several states, and this is the lowest that a search found in this cell."]}, "run_times": {"this_property": ["r²SCAN+rVV10 single point (12 atoms, 32 k-points, spin-polarised): 1.9 min on 4 vCPUs (Intel Xeon).", "r²SCAN+rVV10 single point, 2 runs (12 atoms, 196 k-points, spin-polarised): 34 to 47 s each on 16 vCPUs.", "r²SCAN+rVV10 single point with electric field gradients (12 atoms, 196 k-points, spin-polarised): 89 s on 16 vCPUs (Intel Xeon).", "Together these used 53 vCPU-minutes."]}}